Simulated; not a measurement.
{"formula": "Ni3CuZn2", "space_group": "P4/mmm", "property": "optical response and colour of a metal", "method": {"name": "r²SCAN", "program": "dft", "known_error": "In our tests on 21 metals, its reflectance near 633 nm missed the measured one by 4 percentage points in the median, but by 19 to 28 in copper, TiN and AuAl₂, and in an earlier test by 38 in VN."}, "notes": ["The spectrum is that of independent particles, without local fields or spin–orbit coupling. The free electrons' damping isn't calculated, but taken as 0.1 eV. The transitions between bands are smeared by 0.1 eV, and their lifetimes, which would smooth peaks and dips, are left out.", "A reflectance is a flat surface's at normal incidence, and the colour is that of its mirror reflection in daylight. They and ε are means over polarisations. The film is free-standing and has that mean ε, and the sunlight is AM1.5G. The sphere is far smaller than the wavelength, and a value for a range is a mean over photon energy.", "The lowest plasmon is taken as the first energy at which ε₁ rises through zero with an ε₂ under 2, or under 5 if that zero is sharp. The strongest peak of energy loss can lie far higher. Over 8 eV ε₁ often grazes zero, so the plasmon can be many eV wide, and another zero could have counted. Its energy hasn't been tested against measurement."], "structure": {"cell": {"a": 2.853, "c": 8.344}, "sites": [["Ni", "1a", 0, 0, 0], ["Ni", "2g", 0, 0, 0.3366], ["Cu", "1d", 0.5, 0.5, 0.5], ["Zn", "2h", 0.5, 0.5, 0.1713]], "relaxed_in": "r²SCAN", "starting_structure": "a calculated one from the Alexandria database"}, "values": {"unscreened_plasma_energy_of_free_electrons_eV": 5.01, "least_unscreened_plasma_energy_over_polarisations_eV": 4.62, "polarisation_of_plasmon_and_onset": "across c", "lowest_plasmon_eV": 14.03, "interband_onset_eV": null, "reflectance_percent": {"450 nm": 47, "550 nm": 59, "633 nm": 63, "650 nm": 64}, "permittivity_at_633_nm": {"ε1": -8.8, "ε2": 15}, "interband_ε2": {"0.5 eV": 50, "0.75 eV": 43, "1 eV": 39, "1.25 eV": 36, "1.5 eV": 25, "2 eV": 15, "3 eV": 7.6, "5 eV": 9.0}, "plasmonic_quality_−ε1/ε2_at_633_nm": 0.57, "colour_CIELAB": {"L*": 81, "a*": -1, "b*": 12, "C*": 12}, "sunlight_absorbed_by_an_opaque_piece_percent": 36, "daylight_through_a_10_nm_film_percent": 32, "width_of_hyperbolic_range_eV": 0.0, "absorption_of_a_small_sphere_in_water_um2_per_um3": {"400 to 700 nm": 25, "700 to 1350 nm": 4.4}, "mean_interband_ε2_from_800_to_2500_nm": 38}, "ground_state": {"method": "r²SCAN", "program": "dft", "energy_above_hull_meV_per_atom": 25, "magnetic_order": "none"}, "notes_on_the_results": {"notes": ["The free electrons' plasma energy is 5.01 eV (5.2 across c and 4.6 along c). The plasmon is given for light polarised across c, where the crystal conducts best. That polarisation's ε₁ first rises through zero at 3.13 eV, but with an ε₂ of 7.4 that is too damped to count as a plasmon. The lowest zero that is sharp, or has little loss, is the plasmon at 14.03 eV.", "Up to 8 eV, the mean ε₂ of the transitions between bands has local peaks of 9.9 at 3.5 eV and 9.9 at 4.6 eV. For light polarised across c, the ε₂ of the transitions between bands is already over 1 at 0.3 eV, the lowest energy that is looked at, so no onset is given. A clear window, in which it stays under 1 just above the plasmon, is looked for only where the plasmon lies under 5 eV.", "At 633 nm, depending on the polarisation, it reflects 65% across c and 60% along c, a contrast of 4 points by the unrounded values.", "Between 0.5 and 5 eV, a small sphere of it in water absorbs with its most prominent peak at 2.88 eV, where its cross-section for each volume is 37 μm² per μm³ and ε is −1.7 + 7.5i for the polarisation that absorbs most. By 5 eV that cross-section has risen further, to 57. The sphere's plasmon needs ε₁ near −3.5 and a small ε₂.", "From 3.50 eV to 4.39 eV, ε₁ is negative for one polarisation and positive for another, and that is the widest of several such stretches. But to count as hyperbolic it has to be larger in size than ε₂ in both, and no such range is 0.05 eV wide. Within that stretch it comes nearest at 4.07 eV, where ε is 1.5 + 7.1i across c and −1.5 + 7.6i along c."]}, "run_times": {"this_property": ["r²SCAN single point with independent-particle optics (6 atoms, 864 k-points, 432-point k-mesh for the optics, 89 bands, k·p interpolation between the k-points): 52 s on 4 vCPUs (AMD EPYC)."]}}